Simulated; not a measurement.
{"formula": "RbPdF3", "space_group": "Pm-3m", "property": "orbital make-up of the electronic states", "method": {"name": "r²SCAN, with Löwdin's projections of the states", "program": "our DFT code", "known_error": "In our tests on 61 crystals, our DFT code and VASP agreed within 0.05 eV on a centre and 1 point on a share nine times in ten, but another choice of orbitals often changes a share by 10 to 60% of itself, and typically moves a centre by 0.1 eV, or by 0.3 for an early metal's d and 0.7 for a metal's p."}, "notes": ["Our DFT code projects the states on free atoms' orbitals, made orthogonal by Löwdin's method, and our own script averages over energy, so counts and shares are approximate.", "A shell's centre is the mean energy of the middle 80% of its filled states, over all its element's atoms, and its marks are the means around their 10% and 90% points. Its count includes its share of the bonds, so a formally empty shell has one too.", "What a shell has below the lowest energy that is counted, as in the 2s bands of N, O and F, is left out, so its count can be short.", "Energies are from the valence-band top, and states are counted down to −12 eV, or −17 for Rb 4p. A shell may have gaps between its marks, so its centre is a mean and needn't be a level. Weight in a distant band can pull a mark far out, and the centre too.", "The shares of the highest filled and the lowest empty state are means over any states that are degenerate with them. Those within 0.3 eV can differ, since a flatter band nearby can outweigh that state.", "The rest of the states lies in shells that aren't named, such as most elements' outer s, or in no orbital, as between the atoms. Most metals' empty p shells aren't projected on, so their neighbours' counts and shares take in part of that weight.", "These states are calculated without spin–orbit coupling, which would split Rb 4p.", "The remaining notes are on the crystal's structure and ground state.", "r²SCAN can choose the wrong magnetic order, or give one to a crystal that really has none."], "caution": "The crystal's structure or ground state is in some doubt; see the notes after the results.", "values": {"filled_shells": {"Rb 4p": {"electrons_per_atom": 6.0, "centre_eV": -9.08, "lower_mark_eV": -9.2, "upper_mark_eV": -8.9}, "Pd 4d": {"electrons_per_atom": 8.3, "centre_eV": -1.56, "lower_mark_eV": -5.1, "upper_mark_eV": -0.3}, "F 2p": {"electrons_per_atom": 5.7, "centre_eV": -3.76, "lower_mark_eV": -5.4, "upper_mark_eV": -1.7}}, "shares_within_0.3_eV_of_the_valence_band_top_percent": {"Pd 4d": 64, "F 2p": 31, "the rest": 4}, "shares_within_0.3_eV_of_the_conduction_band_bottom_percent": {"Pd 4d": 76, "F 2p": 17, "the rest": 8}, "shares_of_the_highest_filled_state_percent": {"Pd 4d": 60, "F 2p": 37, "the rest": 4}, "shares_of_the_lowest_empty_state_percent": {"Pd 4d": 77, "F 2p": 12, "the rest": 11}}, "structure": {"cell": {"a": 4.3}, "sites": [["Rb", "1a", 0, 0, 0], ["Pd", "1b", 0.5, 0.5, 0.5], ["F", "3c", 0, 0.5, 0.5]], "relaxed_in": "r²SCAN", "starting_structure": "a calculated one from the Materials Project"}, "ground_state": {"method": "r²SCAN", "program": "our DFT code", "energy_above_hull_meV_per_atom": 0, "magnetic_order": "antiferromagnetic"}, "notes_on_the_results": {"notes": ["The highest energy at which Rb 4p holds most of the states is −8.90 eV, and the next band begins 2.75 eV above that.", "The remaining notes are on the crystal's structure and ground state.", "Learned potentials relaxed some other structures of this formula and put them higher, and DFT didn't calculate them, so one may still be lower.", "Without a U, the gap in r²SCAN of a compound with moments on an open d shell can be several times too narrow."]}, "run_times": {"this_property": ["Our DFT code, r²SCAN single point with density of states (10 atoms, 5×5×5 k-mesh, 11×11×11 k-mesh for the density of states, spin-polarised): 9 s on 16 vCPUs (AMD EPYC)."]}}